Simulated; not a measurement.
{"film": "Mo", "face": "Mo(110)", "precursor": "MoOCl3", "co_reactants": ["H2O"], "about": "A calculated cycle of thermal atomic layer deposition (ALD), in growth on one face of the film itself, so it says nothing of nucleation on another material. Its values are calculated, and use a measurement only where they say so. The precursor and the process may never have been tried, and volatility wasn't calculated. * marks an adsorbed species, (g) a gas and (s) a solid. Formulas show which atoms are joined, and no multiple bonds.", "caveat": "In rev-vdW-DF2's tests of this slab with Cl, CO and an adatom, a finer k-mesh than the energies' moved an energy of adsorption by up to 0.03 eV (1.5%), a wider cell (where the site was the same) by 0.02 eV (0.8%), and more held layers by 0.02 eV (0.9%), where the percentages are of those energies' mean size.", "series": ["Thermal ALD on Mo(110) with H2O, in which the metal's precursor changes", "Thermal ALD on Mo(110) from MoOCl3, in which the co-reactant changes", "Thermal ALD from MoOCl3 and H2O, in which the film or its face changes"], "conditions": "MoOCl3 at 10 Pa for 2 s, then H2O at 100 Pa for 10 s, each followed by 5 s in vacuum. Single MoOCl3 units are in equilibrium with larger molecules, which are taken to land as such units with no barrier.", "method": {"slab": "The slab was cut from the crystal at rev-vdW-DF2's lattice (a = 3.149 Å), and is 6.7 Å thick, with its lowest 50% of atoms held.", "dft": "Plane-wave PAW DFT in our DFT code. Each adsorbed fragment and each step was calculated alone on a slab about 11 to 14 Å wide. Learned potentials proposed poses and paths, and rev-vdW-DF2 gave the structures and the adsorbates' harmonic vibrations. r²SCAN+rVV10, optB88-vdW and RPBE are single points on those. optB88-vdW is close kin to rev-vdW-DF2, so their agreement shows little. RPBE has no dispersion, and can leave a molecule unbound on those structures, which acts as a false barrier to its landing, so its kinetics means little for bulky precursors.", "network": "The steps were listed by rule: the loss of each ligand, the scissions of small fragments, chosen transfers of H and of ligands, and the ways to volatile products. A step outside that list may be faster. A metal complex or silane that any of our cycles doses is taken only in the pose in which it lands, even where a step makes it on the face. Some have a form that is lower by 0.2 to about 2 eV, so such a step can be far too slow.", "rates": "Harmonic transition-state theory, on the adsorbates' own modes less a saddle's lowest, with those under 50 cm⁻¹ raised to that, and ideal gases with their full entropy. There's no tunnelling, and equivalent paths count once. Diffusion and a molecule's landing in its adsorbed state are assumed to have no barrier. An atom joins or leaves a solid, with no barrier, as a bare adatom. On a flat face a lone one usually lies well above the solid, so the last ligand may leave more easily at a real step or island. A metal atom can also do so with one of the face's O, as at a kink, and in a further run with one halogen. Either can give etching, which may or may not be real. Where DFT's layers of a compound film's own elements, or of Al or Zn, gather into islands, atoms also pass straight between those and the solids, which can speed etching as well as growth, though a step's values are a lone adatom's. Other atoms first have to leave theirs.", "simulation": "Our own mean-field rate equations, with 15 sites a nm² and nothing fitted to measurements, ran from the clean face for up to 100 cycles. Residues can go on building up for thousands, so even a growth that isn't marked as still changing may later fall, or stop. By-products never return, one with a metal, Si or B but no C or H leaves no faster than its vapour pressure in that functional allows (where it isn't also a reactant, and the calculated solids and 100 Pa of O2 can make it up; RPBE's is often many powers of ten above the others', and can give false etching), and the face keeps its structure. In a cycle, residues stay on top and block the face, and a solid that their chemical potentials favour is only noted. The precursor was also run by itself, on the steps that all its cycles on this face share, and once more with its metal's carbides, nitrides, oxides and phosphides free to grow and one atomic layer of the film within reach. Any carbon of its own can also become graphite, with no barrier, in a third such run, and in no other. In those three its own O, and its N except on a nitride, are crowded as its other fragments are. No other solid has a surface of its own, so the model can miss the growth of an oxide that ends a real window. The cycles ended sooner only where they repeated exactly, or were very slow to integrate. Any others are marked as still changing if their deposit varied by over 5% plus 0.005 atoms a nm² in the last 30, unless they swing. A swing's mean can depend on the time steps. Bare foreign adatoms that are under 1e-20 a site name no solid, unless the face also holds islands of them, or bare carbon chains.", "crowding": "A fragment's binding weakens as in DFT's layers of it, or of one with the same two or more atoms other than H, and steeply beyond the densest, which a small cell can make too sharp for a large ligand. Any other, and NH3, is raised by the layer's spreading pressure times its van der Waals footprint, and if it's volatile by at most its binding. Any attraction in DFT's layers is left out, unless single atoms gather into islands. A gas with a calculated vapour pressure counts as volatile above 1e-4 Pa, a sharp switch that can itself start or stop the growth. Only this cycle's own layers lend their curves, so another cycle on this face may crowd the same fragment differently. A molecule that may lie on top of the layer takes almost no room, so one that evaporates slowly can pile up past a layer. A metal complex's saddle is raised as its reactants are, and any other by the mean of its two sides. There are no hydrogen bonds between unlike species, so NH3 and H2O are hindered too much. In 5678 of our rev-vdW-DF2 calculations of a fragment or a saddle in a layer of another, made after this rule was chosen, the mean rise was 0.52 eV, and 0.80 eV by this rule, whose mean error was 0.50 eV (77% of the rises' mean size). 40% of those layers were of O, CO, Cl or F, and 75% on pure metals. A full layer can jam, since a step's products need their whole size in it, which can give a false lack of growth. Growth can be very sensitive to those sizes: making one residue 7% smaller cut one cycle's a hundredfold, and giving fragments that differ only in H their own sizes, in place of one, moved some onsets by over 200 K, in several functionals alike. The model also assumes that H crowds only H, that bare metal atoms crowd only each other, that a co-reactant's own O, N, halogen, Si, B, Al or Zn species crowd only each other (but for O beside a halide or oxide precursor), and that all the rest crowd each other. In DFT's layers those groups do crowd each other. The assumption stands in for a real layer's defects and for reactions on top of it, so the groups' amounts can add up to more than a real face holds. One further run has a single group."}, "checks_against_measurements": ["This model missed our pass mark against published processes (70% of each outcome right, and temperatures within 50 K, better than guessing their median and 75% in order). So did an earlier version, whose cases guided its changes. It ran at its own doses, on flat faces, and is fitted to no case, but wasn't built blind to any. Growth counted, self-limited or not, at any temperature that the paper tried, unless one foreign solid stayed favoured. The figures are rev-vdW-DF2's. Its new cases are too few for a pass. Of 6 processes that grew the metal, it grew it in 3, but all of those are just old cases with one more dose. In 6 that grew an oxide or a nitride, it grew no metal, but nothing else either. For 7 precursors, its temperatures of decomposition were a mean 219 K from the published ones (42% of the absolute temperature; +162 K with its sign), or 120 K (23%; +40 K) if their carbon can become graphite, against 85 K for guessing their median. Many of the published ones are only upper bounds, and one is disputed. On the old cases, which are no test of the changes, it grew the metal in 19 of the 24 that did (RPBE in 4, and rev-vdW-DF2 in 2 if every adsorbate crowds every other), and wrongly in 3 of the 11 that didn't. It was off by 78 K (16%; +58 K) in 18 lowest reported temperatures of growth, against 47 K for guessing, and by 267 K (50%; +255 K) in 8 of decomposition, or 126 K (24%; +37 K) with graphite, against 86 K. Temperatures outside 50 to 650 °C count as those ends, and without graphite 9 of the 15 precursors didn't decompose below 650 °C. Most of the processes that grew the metal burn the ligands of Ru, Rh or Ir, and none confirms the model's growth from a chloride, or of a silicide or an aluminide.", "Against the tabulated enthalpies of 26 whole reactions of 12 precursors (halides, carbonyls and RuO₄), for each molecule of precursor, the mean absolute error was 1.57 eV (47% of the mean size) in rev-vdW-DF2, 1.59 (47%) in r²SCAN+rVV10, 1.94 (57%) in optB88-vdW and 1.76 (52%) in RPBE. Every one was too far uphill in every method, so the methods' spread doesn't show this error. VASP repeated three of them in all but RPBE, and was a further 0.05 to 0.36 eV uphill (2% to 13% of the error). In rev-vdW-DF2, 93 differences between them of over 0.3 eV (5.1 on average) were 15% off, and 95% had the right sign. So rev-vdW-DF2 missed our pass mark (0.5 eV and 15%). For 3 that burn two precursors' ligands, the mean absolute error was 5.53 eV (8.9% of the mean size) in rev-vdW-DF2, 4.46 (7.1%) in r²SCAN+rVV10, 5.67 (9.1%) in optB88-vdW and 4.88 (7.8%) in RPBE. So rev-vdW-DF2 missed our pass mark (the same).", "Against 15 barriers of small molecules on Ru, Rh, Ir and NiAl, derived from measurements (three are those of functionals that match molecular beams, one of them RPBE), the mean absolute error was 0.41 eV (46% of the mean size) in rev-vdW-DF2, 0.50 (55%) in r²SCAN+rVV10, 0.35 (39%) in optB88-vdW and 0.16 (18%) in RPBE. On average rev-vdW-DF2 put the 7 from the gas 0.56 eV (77%) too low, the 5 splittings on the surface 0.29 eV (31%) too low and the 3 recombinations 0.28 eV (22%) too high. In rev-vdW-DF2, 29 differences between them of over 0.2 eV (0.87 on average) were 58% off, and 86% had the right sign. So rev-vdW-DF2 missed our pass mark (0.2 eV and 25%, with differences under 50% off and 85% right in sign). RPBE met it. Trends between faces are barely tested. No measured case had a halogen, a precursor or a large ligand, or was on Mo or a silicide.", "Against 9 binding energies of H, O and small molecules on Ru, Rh and Ir, derived from measurements, the mean absolute error was 0.33 eV (29% of the mean size) in rev-vdW-DF2, 0.49 (43%) in r²SCAN+rVV10, 0.33 (29%) in optB88-vdW and 0.29 (25%) in RPBE. In rev-vdW-DF2, all of them were too strong. RPBE's error is mostly that of NH₃ and two alkanes, which it binds too weakly or not at all. In rev-vdW-DF2, 7 differences between them of over 0.2 eV (0.61 on average) were 25% off, and 100% had the right sign. So rev-vdW-DF2 missed our pass mark (0.2 eV and 25%, with differences under 50% off and 85% right in sign). Trends between faces are barely tested. No measured case had a halogen, a precursor or a large ligand, or was on Mo or a compound."], "this_network": {"fragments": 25, "steps": {"with a saddle": 28, "with no saddle on their lowest proposed path": 3, "with an estimated top": 3, "dropped, since a fragment of theirs falls apart by itself": 2, "left out for want of a value": 1}, "layers": 4, "left_out": ["MoCl* + H* → Mo* + HCl*"]}, "how_steps_are_given": "Each functional's list is the reaction energy and the barrier (electronic, in eV), and log10 of the rate constant per second at 200, 300 and 400 °C. All are for the bare face, and count from reactants that lie apart, so crowding changes them. A rate is the constant times each reactant's coverage, and a landing's is for one site at its dose's pressure. The bonds and the prefactor are rev-vdW-DF2's, and the prefactor goes with the electronic barrier at 300 °C. The lists of fastest steps rank only scissions, chosen transfers and desorption, and not additions or most other reverse steps, which may be faster.", "cycle": {"simulation": "rev-vdW-DF2's at 400 °C", "outcome": "no growth of Mo, with solid MoO2 favoured", "route": "A closed route for one unit of film, which doesn't run at any useful rate. It's pieced together from the commonest steps in any of that simulation's cycles, with a preference for taking up a co-reactant and for ordinary by-products.", "net": {"reaction": "MoOCl3(g) + 3/2 H2O(g) → Mo(s) + 5/4 O2(g) + 3 HCl(g)", "electronic energy, and free energy at 200, 300 and 400 °C with each gas at 1 bar, in eV": {"rev-vdW-DF2": [6.48, 5.32, 5.14, 4.95], "r²SCAN+rVV10": [6.68, 5.52, 5.34, 5.15], "optB88-vdW": [6.72, 5.56, 5.37, 5.19], "RPBE": [6.55, 5.39, 5.2, 5.02]}, "agreement": "The functionals agree on the sign at 300 °C, where they differ by up to 0.23 eV, or 4% of its mean size.", "by_other_methods": {"about": "Enthalpy at 298 K, partly from measurement. The gases and the solid's free atoms are in each method, in Gaussians, with rev-vdW-DF2's vibrations. The atoms condense by their elements' measured enthalpies of sublimation (CRC Handbook, 2000), and a compound forms from its elements in rev-vdW-DF2. It has no spin–orbit coupling, whose lowering of a heavy atom would put deposition further downhill. No rate or simulation uses it. Against the tabulated enthalpies of 12 reductions of gaseous halides and oxides by H₂, the mean absolute error was 0.46 eV (20% of the mean size) in ωB97M-V, 0.55 (23%) in ωB97M(2) and 0.35 (15%) in CCSD(T). So ωB97M-V missed our pass mark (0.5 eV and 15%). On the 26 reactions by which the slabs' methods were checked, the mean absolute error was 0.72 eV (21% of the mean size) in ωB97M-V, 0.85 (25%) in ωB97M(2) and 0.32 (9.4%) in CCSD(T). On the 3 that burn ligands, the mean absolute error was 1.68 eV (2.7% of the mean size) in ωB97M-V, 1.68 (2.7%) in ωB97M(2) and 0.32 (2.1%) in CCSD(T) (on the 1 that gave a value). No scored case had Rh or Ir.", "enthalpy_at_25_°C_eV": {"CCSD(T)": 5.58, "ωB97M-V": 5.27, "ωB97M(2)": 5.85}}}, "doses": [{"dose": "MoOCl3", "sum": "MoOCl3(g) → Mo(s) + 3 Cl* + O*", "steps": [{"step": "MoOCl3(g) → MoOCl3*", "rev-vdW-DF2": [-5.36, 0.0, 3.7, 3.7, 3.7], "r²SCAN+rVV10": [-5.81, 0.0, 3.7, 3.7, 3.7], "optB88-vdW": [-5.28, 0.0, 3.7, 3.7, 3.7], "RPBE": [-3.18, 0.0, 3.7, 3.7, 3.7]}, {"step": "MoOCl3* → MoOCl2* + Cl*, with no saddle by assumption", "note": "Many starts of MoOCl3* fell apart as they relaxed on the learned potential PET-MAD, so the simulation lets it split and rejoin with no saddle, beside any path that has one. DFT didn't test that.", "reaction_energy_eV": {"rev-vdW-DF2": -0.36, "r²SCAN+rVV10": -0.29, "optB88-vdW": -0.4, "RPBE": -0.56}}, {"step": "MoOCl2* → MoCl2* + O*", "rev-vdW-DF2": [-0.74, 0.19, 10.3, 10.6, 10.9], "r²SCAN+rVV10": [-0.73, 0.15, 10.7, 11.0, 11.2], "optB88-vdW": [-0.75, 0.19, 10.3, 10.6, 10.9], "RPBE": [-0.85, 0.04, 11.9, 11.9, 12.0], "bonds_at_the_saddle": "Mo–O 2.53 Å", "log10_prefactor": 12.3}, {"step": "MoCl2* → MoCl* + Cl*", "rev-vdW-DF2": [0.04, 0.38, 8.8, 9.5, 10.0], "r²SCAN+rVV10": [-0.01, 0.35, 9.1, 9.8, 10.2], "optB88-vdW": [0.06, 0.4, 8.6, 9.3, 9.9], "RPBE": [0.11, 0.49, 7.7, 8.6, 9.2], "bonds_at_the_saddle": "Mo–Cl 2.88 Å", "log10_prefactor": 12.8}, {"step": "MoCl* → Mo* + Cl*", "rev-vdW-DF2": [-0.3, 0.09, 11.7, 11.9, 12.0], "r²SCAN+rVV10": [-0.32, 0.08, 11.8, 12.0, 12.1], "optB88-vdW": [-0.28, 0.09, 11.7, 11.9, 12.0], "RPBE": [-0.19, 0.14, 11.2, 11.5, 11.6], "bonds_at_the_saddle": "Mo–Cl 2.72 Å", "log10_prefactor": 12.7}, {"step": "Mo* → Mo(s)", "reaction_energy_eV": {"rev-vdW-DF2": -1.12, "r²SCAN+rVV10": -1.18, "optB88-vdW": -1.03, "RPBE": -0.99}}]}, {"dose": "H2O", "sum": "3/2 H2O(g) + 3 Cl* + O* → 5/4 O2(g) + 3 HCl(g)", "steps": [{"step": "H2O(g) → H2O*", "times": "3/2", "rev-vdW-DF2": [-0.68, 0.0, 5.3, 5.2, 5.2], "r²SCAN+rVV10": [-0.79, 0.0, 5.3, 5.2, 5.2], "optB88-vdW": [-0.69, 0.0, 5.3, 5.2, 5.2], "RPBE": [-0.29, 0.0, 5.3, 5.2, 5.2]}, {"step": "H2O* + O* → 2 OH*", "times": "3/2", "rev-vdW-DF2": [-0.32, 0.23, 10.3, 10.5, 10.6], "r²SCAN+rVV10": [-0.41, 0.2, 10.6, 10.8, 10.9], "optB88-vdW": [-0.34, 0.25, 10.1, 10.3, 10.5], "RPBE": [-0.06, 0.45, 7.9, 8.5, 9.0], "bonds_at_the_saddle": "O–H 1.19 Å, H–O 1.23 Å", "log10_prefactor": 12.5}, {"step": "Cl* + OH* → HCl* + O*", "times": "3", "note": "Its lowest proposed path had no saddle. Any further barrier is the height of a pose on that path over the lowest one.", "rev-vdW-DF2": [1.37, 1.37, 1.0, 3.4, 5.0], "r²SCAN+rVV10": [1.51, 1.51, -0.5, 2.2, 4.0], "optB88-vdW": [1.35, 1.35, 1.2, 3.6, 5.2], "RPBE": [1.16, 1.16, 2.9, 4.9, 6.3], "log10_prefactor": 15.4}, {"step": "HCl* → HCl(g)", "times": "3", "rev-vdW-DF2": [0.36, 0.36, 10.5, 11.1, 11.4], "r²SCAN+rVV10": [0.43, 0.43, 9.8, 10.4, 10.9], "optB88-vdW": [0.37, 0.37, 10.4, 11.0, 11.3], "RPBE": [-0.06, 0.0, 13.0, 13.1, 13.1], "log10_prefactor": 14.2}, {"step": "2 O* → O2*, with no saddle by assumption", "times": "5/4", "note": "Many starts of O2* fell apart as they relaxed on the learned potential PET-MAD, so the simulation lets it split and rejoin with no saddle, beside any path that has one. DFT didn't test that.", "reaction_energy_eV": {"rev-vdW-DF2": 6.85, "r²SCAN+rVV10": 7.38, "optB88-vdW": 6.89, "RPBE": 6.29}}, {"step": "O2* → O2(g)", "times": "5/4", "rev-vdW-DF2": [1.65, 1.65, -1.2, 1.7, 3.7], "r²SCAN+rVV10": [1.42, 1.42, 1.2, 3.7, 5.4], "optB88-vdW": [1.7, 1.7, -1.8, 1.2, 3.3], "RPBE": [1.24, 1.24, 3.1, 5.3, 6.8], "log10_prefactor": 16.2}]}]}, "competing_reactions": {"fastest_steps_of_each_reactant_and_ligand": {"MoOCl3*": [{"step": "MoOCl3* → MoOCl2* + Cl*, with no saddle by assumption", "values": "as above"}, {"step": "MoOCl3* → MoOCl2* + Cl*", "rev-vdW-DF2": [-0.36, 0.2, 10.3, 10.6, 10.9], "r²SCAN+rVV10": [-0.29, 0.24, 9.9, 10.3, 10.6], "optB88-vdW": [-0.4, 0.18, 10.5, 10.9, 11.1], "RPBE": [-0.56, 0.17, 10.6, 10.9, 11.1], "bonds_at_the_saddle": "Mo–Cl 3.12 Å", "log10_prefactor": 12.4}, {"step": "MoOCl3* → MoCl3* + O*", "note": "In DFT further bonds parted beyond its top.", "rev-vdW-DF2": [0.12, 0.57, 6.6, 7.6, 8.4], "r²SCAN+rVV10": [0.18, 0.62, 6.0, 7.2, 8.0], "optB88-vdW": [0.08, 0.53, 7.0, 8.0, 8.7], "RPBE": [-0.21, 0.46, 7.8, 8.6, 9.2], "bonds_at_the_saddle": "Mo–O 2.72 Å", "log10_prefactor": 12.6}, {"step": "MoOCl3* → MoOCl3(g)", "rev-vdW-DF2": [5.36, 5.36, -37.1, -27.3, -20.4], "r²SCAN+rVV10": [5.81, 5.81, -41.9, -31.3, -23.8], "optB88-vdW": [5.28, 5.28, -36.2, -26.6, -19.8], "RPBE": [3.18, 3.18, -13.8, -8.1, -4.1], "log10_prefactor": 19.8}], "H2O*": [{"step": "H2O* + O* → 2 OH*", "values": "as above"}, {"step": "H2O* → OH* + H*", "rev-vdW-DF2": [-1.43, 0.37, 9.9, 10.3, 10.5], "r²SCAN+rVV10": [-1.58, 0.37, 9.9, 10.3, 10.5], "optB88-vdW": [-1.45, 0.4, 9.5, 10.0, 10.3], "RPBE": [-1.17, 0.54, 8.1, 8.8, 9.3], "bonds_at_the_saddle": "O–H 1.19 Å", "log10_prefactor": 13.5}, {"step": "H2O* → H2O(g)", "rev-vdW-DF2": [0.68, 0.68, 8.4, 9.4, 10.2], "r²SCAN+rVV10": [0.79, 0.79, 7.2, 8.5, 9.3], "optB88-vdW": [0.69, 0.69, 8.3, 9.4, 10.1], "RPBE": [0.29, 0.29, 12.5, 12.9, 13.1], "log10_prefactor": 15.4}]}, "the_precursor_alone": {"about": "One dose and purge of the precursor on the clean face at 400 °C, in rev-vdW-DF2's simulation.", "gases_given_off_less_taken_up_per_nm2": {"MoOCl3(g)": -42000, "MoCl4(g)": 21000, "MoO2Cl2(g)": 21000, "MoOCl4(g)": 1.0, "MoOCl2(g)": 0.3, "MoCl3(g)": 0.089}, "left_on_each_nm2": {"O*": 8.6, "Cl*": 4.0}, "doubt": "For its gases to leave at 400 °C, the model's crowding has to weaken their binding: MoCl4's by at least 3.1 eV, MoO2Cl2's by at least 2.4 eV, MoOCl4's by at least 3.6 eV and MoOCl2's by at least 2.4 eV. On a real face they may stay, or react in another way.", "one_of_its_routes": "MoOCl3(g) → 1/2 MoCl4(g) + 1/2 MoO2Cl2(g)", "steps": [{"step": "MoOCl3(g) → MoOCl3*", "values": "as above"}, {"step": "MoOCl3* → MoOCl2* + Cl*, with no saddle by assumption", "times": "1/2", "values": "as above"}, {"step": "MoOCl3* + Cl* → MoOCl4*", "times": "1/2", "rev-vdW-DF2": [1.06, 1.06, 1.4, 3.3, 4.7], "r²SCAN+rVV10": [1.11, 1.11, 0.9, 3.0, 4.4], "optB88-vdW": [1.06, 1.06, 1.3, 3.3, 4.7], "RPBE": [0.89, 0.89, 3.2, 4.9, 6.0], "bonds_at_the_saddle": "Mo–Cl 2.58 Å", "log10_prefactor": 12.7}, {"step": "MoOCl4* → MoCl4* + O*", "times": "1/2", "note": "In DFT further bonds parted beyond its top.", "rev-vdW-DF2": [-1.16, 0.16, 10.8, 11.0, 11.2], "r²SCAN+rVV10": [-1.18, 0.18, 10.5, 10.8, 11.0], "optB88-vdW": [-1.22, 0.12, 11.1, 11.4, 11.5], "RPBE": [-1.12, 0.12, 11.1, 11.3, 11.5], "bonds_at_the_saddle": "Mo–O 2.56 Å", "log10_prefactor": 12.4}, {"step": "MoCl4* → MoCl4(g)", "times": "1/2", "rev-vdW-DF2": [5.74, 5.74, -42.1, -31.6, -24.3], "r²SCAN+rVV10": [5.91, 5.91, -43.9, -33.1, -25.5], "optB88-vdW": [5.64, 5.64, -41.0, -30.7, -23.5], "RPBE": [3.59, 3.59, -19.2, -12.7, -8.2], "log10_prefactor": 18.9}, {"step": "MoOCl2* + O* → MoO2Cl2*", "times": "1/2", "note": "In DFT further bonds parted beyond its top.", "rev-vdW-DF2": [0.33, 0.62, 5.9, 7.1, 7.9], "r²SCAN+rVV10": [0.31, 0.66, 5.4, 6.7, 7.5], "optB88-vdW": [0.39, 0.61, 6.0, 7.1, 7.9], "RPBE": [0.53, 0.61, 6.0, 7.1, 7.9], "bonds_at_the_saddle": "Mo–O 2.79 Å", "log10_prefactor": 12.5}, {"step": "MoO2Cl2* → MoO2Cl2(g)", "times": "1/2", "rev-vdW-DF2": [4.99, 4.99, -34.5, -25.3, -18.9], "r²SCAN+rVV10": [5.57, 5.57, -40.6, -30.4, -23.3], "optB88-vdW": [4.94, 4.94, -33.9, -24.9, -18.6], "RPBE": [2.88, 2.88, -12.0, -6.7, -3.1], "log10_prefactor": 18.6}]}, "by_thermodynamics": {"about": "Each reactant's most favourable overall reaction by itself or with the film, whatever its rate, among the calculated solids and this network's gases, by rev-vdW-DF2's free energy at 300 °C.", "MoOCl3": {"reaction": "Mo(s) + MoOCl3(g) → 3/2 MoCl2(s) + 1/2 MoO2(s)", "electronic energy, and free energy at 200, 300 and 400 °C with each gas at 1 bar, in eV": {"rev-vdW-DF2": [-2.56, -1.25, -0.99, -0.74], "r²SCAN+rVV10": [-2.8, -1.49, -1.23, -0.97], "optB88-vdW": [-2.76, -1.45, -1.2, -0.94], "RPBE": [-0.93, 0.38, 0.64, 0.9]}, "agreement": "The functionals disagree on the sign at 300 °C, where they differ by up to 1.87 eV, or 184% of its mean size."}, "H2O": {"reaction": "1/2 Mo(s) + H2O(g) → 1/2 MoO2(s) + H2(g)", "electronic energy, and free energy at 200, 300 and 400 °C with each gas at 1 bar, in eV": {"rev-vdW-DF2": [-0.71, -0.67, -0.63, -0.59], "r²SCAN+rVV10": [-0.76, -0.72, -0.67, -0.63], "optB88-vdW": [-0.9, -0.86, -0.81, -0.77], "RPBE": [-0.23, -0.19, -0.15, -0.11]}, "agreement": "The functionals agree on the sign at 300 °C, where they differ by up to 0.66 eV, or 117% of its mean size."}}, "decomposition_in_the_gas": {"method": "Single points in Gaussian bases in our DFT code, on PBE0-D3(BJ) structures, for the single steps that a search with the learned potential OrbMol-v2 found likeliest. Saddles have transition-state theory's rates, and bonds that break without one a ceiling, from rejoining at every collision. The rates are for 10 Pa of the vapour in 100 Pa of N2, and are forward ones alone, so less is lost where the products rejoin. Surfaces, chains and routes of several steps aren't counted, and can be far faster. Against 5 measured rates of silanes' and aluminium alkyls' eliminations at high pressure, the rates were off by a mean factor of 18.1 in ωB97M-V, 19.8 in PBE0-D3(BJ) and 86.0 in r²SCAN-D4. As free-energy barriers, in ωB97M-V, 8 differences between them of over 0.2 eV (0.68 on average) were 29% off, and 100% had the right sign. So ωB97M-V missed our pass mark (tenfold, with differences under 50% off and 85% right in sign). No transition metal's rate was checked, nor the slowing at low pressure. These rates aren't in the simulation.", "MoOCl3": {"fastest_at_400_°C": "MoOCl3 → MoOCl2 + Cl", "doubts": ["Some of these results are doubtful; see the notes after them."], "log10 of a ceiling on the calculated channels' forward rate per second at 200, 300 and 400 °C": {"ωB97M-V": [-18.6, -13.0, -9.1], "PBE0-D3(BJ)": [-19.8, -13.9, -9.9], "r²SCAN-D4": [-22.2, -15.8, -11.4], "ωB97M(2)": [-19.8, -13.9, -9.8], "CCSD(T)": [-18.5, -12.8, -9.0]}, "notes_on_the_results": {"doubts": ["The splitting of Mo2O2Cl6 isn't counted as decomposition. In ωB97M-V, 31.3% of the formula units in 10 Pa are single MoOCl3 at 100 °C, and 100% at 400 °C. The total lacks their reactions with each other, and the oligomers' own channels."]}}, "H2O": {"fastest_at_400_°C": "H2O → OH + H", "log10 of a ceiling on the calculated channels' forward rate per second at 200, 300 and 400 °C": {"ωB97M-V": [-45.4, -36.0, -29.4], "PBE0-D3(BJ)": [-44.1, -35.0, -28.5], "r²SCAN-D4": [-44.1, -34.9, -28.5], "ωB97M(2)": [-45.7, -36.3, -29.6], "CCSD(T)": [-45.7, -36.3, -29.6]}}}}, "simulated_growth": {"about": "Simulated every 25 °C. Growth is the metal's atoms a nm² in the last cycle, and counts from 0.15. It's unlimited, as in chemical vapour deposition, if it's over 30 or if a dose of the precursor by itself still deposits over a quarter as much after 200 to 1,900 s of it, on the shared steps, which lack any traps or routes that this cycle's add. That deposit may then still be changing, by tenfold or more. What one reactant deposits otherwise is named at about that share, and etching is a net loss of the metal. Such rates assume an endless supply of gas. Self-limited growth needn't be saturated, since the cycle may clear the residues that stop a reactant by itself. A window is where growth is self-limited, the metal's share of the deposit is within 9 at.% of the film's, the precursor doesn't go on depositing with its residues, and no foreign solid is named. One is named only if it's favoured at the end of every dose (in unlimited growth, of the precursor's), among the elements and the incomplete set of compounds, nearly all binary, that were calculated. The face also has to hold over one atom a nm² of each of its foreign elements, even if only in whole ligands, so a solid may be favoured within a window too. Of several, the one that gains most for each of its atoms is named, though another may be more stable. All four functionals put every checked deposition from a halide, a carbonyl or RuO4 too far uphill, by about half of its enthalpy's mean size, so a lack of growth, or etching, may be false even where they agree.", "doubt": "MoCl3 or MoCl4 or MoOCl2 leaves as fast as its vapour pressure in the model allows at 50 to 150 and 350 to 375 °C in optB88-vdW. That rate is an upper bound, and the pressure can be several powers of ten off, so any etching, onset or end of growth there is unsure. Up to 400 °C the film is etched as MoO2Cl2 in only some functionals (350 to 400 °C in RPBE), so that may be their error. Near or below the simulated amounts of O*, DFT's layers rebuild the face or react, so their saturation is unsure, and a real face may go on reacting.", "rev-vdW-DF2": {"outcomes": {"50 to 225 °C": "no growth of Mo, with solid MoO2 favoured", "250 to 350 °C": "no growth of Mo", "375 to 650 °C": "no growth of Mo, with solid MoO2 favoured"}, "°C": [100, 150, 200, 250, 300, 350, 400], "Mo in a cycle": [0, 0, 0, 0.0086, 0, 0.0073, 0], "Mo from the precursor alone": [0, 0, 0.0059, 0.13, 0.14, 0.14, 0.18], "at_400_°C_where_the_cycles_give_no_growth": {"left_on_each_nm2": {"O*": 14}}}, "r²SCAN+rVV10": {"outcomes": {"50 to 650 °C": "no growth of Mo, with solid MoO2 favoured"}, "°C": [100, 150, 200, 250, 300, 350, 400], "Mo in a cycle": [0, 0, 0, 0, 0, 0, 0], "Mo from the precursor alone": [0, 0, 0, 0, 0, 0, 0], "at_400_°C_where_the_cycles_give_no_growth": {"left_on_each_nm2": {"O*": 14}}}, "optB88-vdW": {"outcomes": {"50 to 650 °C": "no growth of Mo, with solid MoO2 favoured"}, "°C": [100, 150, 200, 250, 300, 350, 400], "Mo in a cycle": [0, 0, 0, 0, 0, 0, 0], "Mo from the precursor alone": [0, 0.0054, 0.0056, 0.067, 0.069, 0.081, 0.076], "at_400_°C_where_the_cycles_give_no_growth": {"left_on_each_nm2": {"O*": 14}}}, "RPBE": {"outcomes": {"50 to 200 °C": "no growth of Mo", "225 to 325 °C": "no growth of Mo, with solid Mo4O11 favoured", "350 to 475 °C": "etching", "500 to 625 °C": "no growth of Mo, with solid Mo4O11 favoured", "650 °C": "etching"}, "°C": [100, 150, 200, 250, 300, 350, 400], "Mo in a cycle": [0, 0, 0, 0, 0, -1.1, -3.4], "Mo from the precursor alone": [0, 0, 0, 0, 0, 0, -2.0], "at_325_°C_where_the_cycles_give_no_growth": {"left_on_each_nm2": {"O*": 14}}}, "rev-vdW-DF2, if every adsorbate crowds every other": {"50 to 125 °C": "no growth of Mo", "150 to 650 °C": "no growth of Mo, with solid MoO2 favoured"}, "rev-vdW-DF2, if a metal atom can join or leave the film with one halogen, as at a kink": {"50 to 225 °C": "no growth of Mo, with solid MoO2 favoured", "250 to 350 °C": "no growth of Mo", "375 to 650 °C": "no growth of Mo, with solid MoO2 favoured"}}, "one_simulated_cycle": {"about": "Cycle 100 of rev-vdW-DF2's simulation at 400 °C, on each nm². Only the largest amounts are given.", "doses": [{"dose": "MoOCl3", "gases_given_off_less_taken_up": {}, "left_after_its_purge": {"O*": 14}}, {"dose": "H2O", "gases_given_off_less_taken_up": {}, "left_after_its_purge": {"O*": 14}}]}, "simulated_window_up_to_400_°C": {"rev-vdW-DF2": "none", "r²SCAN+rVV10": "none", "optB88-vdW": "none", "RPBE": "none", "agreement": "No functional has one.", "rev-vdW-DF2, if every adsorbate crowds every other": "none", "rev-vdW-DF2, if the steps whose tops weren't found have no barrier": "none", "rev-vdW-DF2, if a metal atom can join or leave the film with one halogen, as at a kink": "none"}}